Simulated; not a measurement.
{"formula": "RuBrCl5", "space_group": "C2/c", "property": "magnetic ordering temperature, exchange couplings and magnons", "method": {"name": "r²SCAN+rVV10 fit to collinear orders' energies, with a classical Monte Carlo", "program": "The DFT code and UppASD 6.0.2", "known_error": "On insulators in our tests, it came within a quarter of the measured ordering temperature for 8 of 17, and was mostly too high."}, "notes": ["The couplings are from the energies of collinear orders, with the relaxed crystal held. 15 runs were made, in cells of up to 28 atoms. The k-meshes have 24 to 48 points.", "The magnons are from linear spin-wave theory without anisotropy.", "The Curie–Weiss temperature is much rougher than an ordering temperature, and can have the wrong sign where couplings compete.", "A coupling's neighbours are the number of such pairs that an atom of its first site has, on average.", "With the same couplings, quantum spins S would have mean-field and Curie–Weiss temperatures (S + 1)/S times as large as these classical ones.", "The remaining notes are on the crystal's structure and ground state.", "Without a U, the gap in r²SCAN+rVV10 of a compound with moments on an open d shell can be several times too narrow.", "r²SCAN+rVV10 can choose the wrong magnetic order, or give one to a crystal that really has none."], "caution": "The crystal's structure or ground state is in some doubt; see the notes after the results.", "values": {"neel_temperature_K": 24, "mean_field_temperature_K": 35, "curie_weiss_temperature_K": -24, "model_keeps_the_order": true, "magnon_bandwidth_meV": 11, "fastest_magnon_speed_km_per_s": 5.1, "slowest_magnon_speed_km_per_s": 3.1, "mean_spins_with_what_they_induce_μB": {"Ru": 2.0}, "chief_couplings": [{"pair": "Ru–Ru", "distance_Å": 4.24, "neighbours": 2, "spins": "opposed", "J_meV": -2.38}, {"pair": "Ru–Ru", "distance_Å": 6.88, "neighbours": 2, "spins": "opposed", "J_meV": -1.74}, {"pair": "Ru–Ru", "distance_Å": 6.88, "neighbours": 2, "spins": "opposed", "J_meV": 0.31}, {"pair": "Ru–Ru", "distance_Å": 7.88, "neighbours": 2, "spins": "parallel", "J_meV": 0.82}, {"pair": "Ru–Ru", "distance_Å": 8.49, "neighbours": 2, "spins": "parallel", "J_meV": -0.05}]}, "structure": {"cell": {"a": 11.275, "b": 7.883, "c": 8.486, "beta": 109.84}, "sites": [["Ru", "4a", 0, 0, 0], ["Br", "4b", 0, 0.5, 0], ["Cl", "4e", 0, 0.1375, 0.25], ["Cl", "8f", 0.0961, 0.2469, 0.9446], ["Cl", "8f", 0.1949, 0.105, 0.6329]], "relaxed_in": "r²SCAN+rVV10", "starting_structure": "a calculated one from the Alexandria database"}, "ground_state": {"method": "r²SCAN+rVV10", "program": "dft", "energy_above_hull_meV_per_atom": 17, "magnetic_order": "antiferromagnetic"}, "notes_on_the_results": {"notes": ["They are fitted to E = −Σ J e·e over pairs of unit vectors, so a positive J favours parallel spins. There are 6 couplings, out to 8.5 Å, which take in those of longer bonds. Of the couplings, 1 is too small to tell from none, and taken as none. The fit misses the energies by 0.04 meV per spin, where those energies span 7.7 meV per spin.", "All of one atom's couplings add up to: Ru +9.14 meV. In such a sum each counts as positive where it favours this order. In the model, parallel spins lie 7.6 meV per spin above this order, with the structure held.", "In the model this order is stable against every small turn, so no spiral, canting or other order lies lower.", "The remaining notes are on the crystal's structure and ground state.", "The ground state leaves out spin–orbit coupling, which is strong on Ru, and can change or remove the moments, and with them the order and any gap."]}, "run_times": {"this_property": ["r²SCAN+rVV10 single point, 15 runs (spin-polarised): from 12 s to 47 s (both of those: 28 atoms, 30 k-points) on 16 vCPUs, summing to 6.1 min.", "UppASD, classical Heisenberg Monte Carlo temperature scan with the model's ground state and spin waves (4 spins and 20 couplings per cell, supercells of some thousands of spins): 20 s on 16 vCPUs (AMD EPYC).", "Together these used 1.7 vCPU-hours."]}}